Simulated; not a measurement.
{"formula": "La2MgPtO6", "space_group": "P2_1/c", "property": "elastic stiffness", "method": {"name": "r²SCAN, from the stresses under strains of about 1% with the atoms relaxed, at 0 K", "program": "dft", "known_error": "In our tests of r²SCAN on semiconductors and insulators without moments, the bulk modulus was typically 6% from the measured one (167 crystals), and the shear modulus 4%, mostly too high (57)."}, "notes": ["The constants are the independent ones, in Voigt's notation, with x along a and y in the plane of a and b.", "The first three moduli are a polycrystal's, as Hill's means of Reuss's and Voigt's bounds, and they give the sound speeds and the Debye temperature. The hydrostatic bulk modulus is a single crystal's, in the limit of zero pressure. The minimum conductivity is Cahill's estimate of what vibrations alone would carry in the same solid fully disordered, at high temperature, and isn't the crystal's.", "An elastically stable crystal can still have unstable vibrations.", "The values leave out spin–orbit coupling.", "The remaining notes are on the crystal's structure and ground state.", "In our tests on compounds of Rh, Ir, Pd, Pt or Au with oxygen or a halogen, the gap in r²SCAN was typically 30 to 50% narrower than HSE06's, which may itself be too wide."], "values": {"bulk_modulus_GPa": 158, "shear_modulus_GPa": 71.3, "young_modulus_GPa": 186, "poisson_ratio": 0.3, "elastically_stable": true, "elastic_constants_GPa": {"C11": 260, "C12": 135, "C13": 115, "C22": 206, "C23": 93.8, "C33": 284, "C44": 75.8, "C55": 66.5, "C66": 90.6, "C15": -8.9, "C25": -7.6, "C35": 10.2, "C46": -5.9}, "density_g_per_cm3": 7.89, "hydrostatic_bulk_modulus_GPa": 156, "bulk_modulus_bounds_GPa": [156, 160], "shear_modulus_bounds_GPa": [69.0, 73.6], "universal_anisotropy_index": 0.35, "bulk_over_shear_modulus": 2.22, "young_moduli_along_x_y_z_GPa": [159, 131, 221], "linear_compressibilities_along_x_y_z_per_TPa": [1.41, 3.05, 1.94], "longitudinal_sound_speed_km_per_s": 5.66, "transverse_sound_speed_km_per_s": 3.01, "mean_sound_speed_km_per_s": 3.36, "debye_temperature_K": 431, "minimum_lattice_thermal_conductivity_W_per_m_K": 1.2}, "structure": {"cell": {"a": 5.589, "b": 5.642, "c": 9.692, "beta": 125.23}, "sites": [["La", "4e", 0.2589, 0.0414, 0.7498], ["Mg", "2a", 0, 0, 0], ["Pt", "2d", 0.5, 0, 0.5], ["O", "4e", 0.1695, 0.0187, 0.2519], ["O", "4e", 0.2567, 0.7087, 0.0443], ["O", "4e", 0.3372, 0.2129, 0.0446]], "relaxed_in": "r²SCAN", "starting_structure": "a calculated one from the Open Quantum Materials Database"}, "ground_state": {"method": "r²SCAN", "program": "dft", "energy_above_hull_meV_per_atom": 0, "magnetic_order": "none"}, "run_times": {"this_property": ["r²SCAN relaxation in a fixed cell for the elastic constants, 9 runs (20 atoms, 72 k-points): from 10 s (4 steps) to 22 s (5 steps) on 16 vCPUs (AMD EPYC), summing to 2.4 min."]}}